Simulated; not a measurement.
{"formula": "RbK2OsO4", "space_group": "I-4m2", "property": "relaxed structure and formation energy", "method": {"name": "r²SCAN", "program": "dft", "known_error": "On oxides and halides in our tests, it missed measured formation enthalpies by 0.07 eV per atom and volumes by 1% on average. Its competing phases and elements may have used any of our builds. Put on one zero, their energies agreed within 0.13 meV per atom in nine of ten, but about one magnetic run in fifty ended in another state."}, "notes": ["A learned potential took the relaxation's first steps, and DFT finished it. No distortion of lower symmetry was looked for, except any that an order of spins or orbitals brings, so the crystal may be unstable against one.", "The values with spin–orbit coupling rest on a further run, with no atom moved and the spins started along c. All the others leave it out.", "The hull is built from a list of measured and predicted phases of these elements, in the same method. Most of those were relaxed by a learned potential and then loosely by DFT, which in a few left the potential's cell as it was.", "In our tests the cohesive energies of 22 transition metals missed by 0.4 eV per atom on average, and a compound carries its elements' errors in proportion.", "A label such as K1 counts that element's sites, in the structure's order.", "The formation energy is relative to bcc Rb, bcc K, hcp Os and O₂ molecules.", "Our list of phases has no other structure of this formula, so none was compared.", "Its gap is called direct or indirect in the zone of the magnetic cell, which is twice as large as the crystal's primitive cell and folds its bands.", "The magnetic orders were compared without spin–orbit coupling, which is strong on Os, and can change which is lowest.", "r²SCAN can choose the wrong magnetic order, or give one to a crystal that really has none."], "caution": "Some of these results are doubtful; see the notes after them.", "values": {"formation_energy_eV_per_atom": -1.515, "energy_above_hull_meV_per_atom": 11, "cohesive_energy_eV_per_atom": 4.26, "band_gap_eV": 0.4, "gap_is_direct": true, "least_direct_gap_eV": 0.4, "density_g_per_cm3": 4.67, "volume_Å3_per_atom": 18.56, "magnetic_order": "antiferromagnetic", "kind_of_order_is_decided_in_this_method": false, "net_moment_μB_per_formula_unit": 0.0, "formation_energy_with_spin_orbit_eV_per_atom": -1.518, "band_gap_with_spin_orbit_eV": 0.42, "dimensions_of_bonding": 3, "is_polar": false, "nearest_neighbours_Å": {"Os–O": 1.84, "K–O": 2.66, "Rb–O": 2.93}, "neighbours": {"Rb": "8 O at 2.93 Å [distorted RbO₈ cube]", "K1": "8 O at 2.93 Å [distorted KO₈ cube]", "K2": "4 O at 2.66 Å [KO₄ square]", "Os": "4 O at 1.84 Å [OsO₄ square]", "O": "1 Os at 1.84 Å, 3 K (1 at 2.66 and 2 at 2.93 Å) and 2 Rb at 2.93 Å"}, "shortest_distances_of_other_pairs_Å": {"Rb–K": 3.67, "Rb–Os": 3.67, "K–K": 3.67, "K–Os": 3.67}, "lowest_mixture_of_other_formulas": [{"formula": "K4OsO5", "space_group": "P-1", "share_of_atoms": 0.625, "formation_energy_eV_per_atom": -1.57, "structure_is_by_analogy": true}, {"formula": "Rb3OsO4", "space_group": "I4/mmm", "share_of_atoms": 0.25, "formation_energy_eV_per_atom": -1.497, "structure_is_from": "Alexandria"}, {"formula": "Rb2OsO4", "space_group": "Cmc2_1", "share_of_atoms": 0.109, "formation_energy_eV_per_atom": -1.563, "structure_is_from": "our own calculations"}, {"formula": "Os", "share_of_atoms": 0.016}], "energy_above_that_mixture_meV_per_atom": 11}, "structure": {"cell": {"a": 6.359, "c": 7.345}, "sites": [["Rb", "2a", 0, 0, 0], ["K", "2b", 0, 0, 0.5], ["K", "2c", 0, 0.5, 0.25], ["Os", "2d", 0, 0.5, 0.75], ["O", "8h", 0.2957, 0.7957, 0.25]], "relaxed_in": "r²SCAN", "before_relaxation": {"source": "a calculated one from the Alexandria database", "space_group": "I-4m2", "cell": {"a": 6.448, "c": 7.524}, "sites": [["Rb", "2a", 0, 0, 0], ["K", "2b", 0, 0, 0.5], ["K", "2c", 0, 0.5, 0.25], ["Os", "2d", 0, 0.5, 0.75], ["O", "8h", 0.2962, 0.7962, 0.25]]}}, "notes_on_the_results": {"notes": ["The magnetic order is undecided, since the lowest states are too close to rank with confidence.", "The gap depends on the order: in r²SCAN and on the same k-points, another state, with a net moment of 1.0 μB per formula unit, has a gap that is 0.09 eV narrower.", "A distortion to a lower symmetry strains the crystal by up to 0.9% and shifts atoms by up to 0.03 Å, which is averaged out in the structure that is given. Before that averaging, Os has 4 O (2 at 1.79 and 2 at 1.88 Å).", "Without a U, the gap in r²SCAN of a compound with moments on an open d shell can be several times too narrow."]}, "run_times": {"relaxation_and_ground_state": ["The learned potential PET-MAD, first guess at the structure, which DFT may not use (8 atoms): 12 s on 4 vCPUs (Intel Xeon).", "r²SCAN single point, 7 runs (spin-polarised): from 8 s (8 atoms, 72 k-points, light settings) to 44 s (8 atoms, 576 k-points) on 4 vCPUs, summing to 2.9 min.", "r²SCAN single point (32 atoms, 32 k-points, spin-polarised, light settings): 32 s on 16 vCPUs (Intel Xeon).", "r²SCAN relaxation (8 atoms, 7×7×7 k-mesh, spin-polarised, 4 steps): 23 s on 16 vCPUs (AMD EPYC).", "r²SCAN single point, 10 runs: from 5 s (8 atoms, 5×5×5 k-mesh, light settings) to 27 s (8 atoms, 288 k-points, spin-polarised) on 4 vCPUs, summing to 2.0 min.", "r²SCAN single point, 4 runs (16 atoms, spin-polarised): from 9 s (64 k-points, light settings) to 15 s (147 k-points) on 16 vCPUs (AMD EPYC), summing to 46 s.", "r²SCAN relaxation, 2 runs (spin-polarised): 13 s (8 atoms, 5×5×5 k-mesh, 9 steps) and 17 s (16 atoms, 64 k-points, 5 steps) on 16 vCPUs.", "r²SCAN single point with band energies, 2 runs (16 atoms, 144 k-points, spin-polarised): 12 s (bands at 15 k-points) and 19 s (bands at 94 k-points) on 16 vCPUs (AMD EPYC).", "r²SCAN single point with band energies (16 atoms, 48 k-points, bands at 10 k-points, spin-polarised): 42 s on 4 vCPUs (Intel Xeon).", "r²SCAN+SOC single point with band energies (16 atoms, 48 k-points, bands at 10 k-points): 14 s on 16 vCPUs (AMD EPYC).", "Together these used 70 vCPU-minutes."]}}